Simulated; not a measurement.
{"formula": "Ce(AsO4)F", "space_group": "Pnma", "property": "elastic stiffness", "method": {"name": "r²SCAN, from the stresses under strains of about 1% with the atoms relaxed, at 0 K", "program": "dft", "known_error": "In our tests of r²SCAN on semiconductors and insulators without moments, the bulk modulus was typically 6% from the measured one (167 crystals), and the shear modulus 4%, mostly too high (57)."}, "notes": ["The constants are the independent ones, in Voigt's notation, with x along a and y in the plane of a and b.", "The first three moduli are a polycrystal's, as Hill's means of Reuss's and Voigt's bounds, and they give the sound speeds and the Debye temperature. The hydrostatic bulk modulus is a single crystal's, in the limit of zero pressure. The minimum conductivity is Cahill's estimate of what vibrations alone would carry in the same solid fully disordered, at high temperature, and isn't the crystal's.", "An elastically stable crystal can still have unstable vibrations.", "The remaining notes are on the crystal's structure and ground state.", "The gap in r²SCAN is typically 20 to 30% too narrow, by our tests."], "structure": {"cell": {"a": 8.727, "b": 7.115, "c": 6.642}, "sites": [["Ce", "4c", 0.0462, 0.25, 0.1487], ["As", "4c", 0.3975, 0.25, 0.8238], ["O", "4c", 0.0213, 0.25, 0.4843], ["O", "4c", 0.2154, 0.25, 0.8995], ["O", "8d", 0.0703, 0.5679, 0.1639], ["F", "4c", 0.2923, 0.25, 0.2984]], "relaxed_in": "r²SCAN", "starting_structure": "a measured one from the Crystallography Open Database"}, "values": {"bulk_modulus_GPa": 98.4, "shear_modulus_GPa": 39.9, "young_modulus_GPa": 106, "poisson_ratio": 0.32, "elastically_stable": true, "elastic_constants_GPa": {"C11": 193, "C12": 36.5, "C13": 71.0, "C22": 196, "C23": 57.3, "C33": 167, "C44": 28.6, "C55": 49.9, "C66": 17.5}, "density_g_per_cm3": 4.8, "hydrostatic_bulk_modulus_GPa": 98.4, "bulk_modulus_bounds_GPa": [98.4, 98.4], "shear_modulus_bounds_GPa": [34.6, 45.3], "universal_anisotropy_index": 1.5, "bulk_over_shear_modulus": 2.46, "young_moduli_along_x_y_z_GPa": [162, 176, 130], "linear_compressibilities_along_x_y_z_per_TPa": [3.27, 3.49, 3.4], "longitudinal_sound_speed_km_per_s": 5.62, "transverse_sound_speed_km_per_s": 2.88, "mean_sound_speed_km_per_s": 3.23, "debye_temperature_K": 392, "minimum_lattice_thermal_conductivity_W_per_m_K": 1.1}, "ground_state": {"method": "r²SCAN", "program": "dft", "energy_above_hull_meV_per_atom": 0, "magnetic_order": "none"}, "run_times": {"this_property": ["r²SCAN relaxation in a fixed cell for the elastic constants, 7 runs (28 atoms, 48 k-points): from 20 s (4 steps) to 54 s (6 steps) on 16 vCPUs, summing to 4.1 min."]}}